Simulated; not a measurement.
{"formula": "AgCuRuF6", "space_group": "P4_2nm", "property": "orbital make-up of the electronic states", "method": {"name": "r²SCAN, with Löwdin's projections of the states", "program": "our DFT code", "known_error": "In our tests on 61 crystals, our DFT code and VASP agreed within 0.05 eV on a centre and 1 point on a share nine times in ten, but another choice of orbitals often changes a share by 10 to 60% of itself, and typically moves a centre by 0.1 eV, or by 0.3 for an early metal's d and 0.7 for a metal's p."}, "notes": ["Our DFT code projects the states on free atoms' orbitals, made orthogonal by Löwdin's method, and our own script averages over energy, so counts and shares are approximate.", "A shell's centre is the mean energy of the middle 80% of its filled states, over all its element's atoms, and its marks are the means around their 10% and 90% points. Its count includes its share of the bonds, so a formally empty shell has one too.", "What a shell has below the lowest energy that is counted, as in the 2s bands of N, O and F, is left out, so its count can be short.", "Energies are from the valence-band top, and states are counted down to −12 eV. A shell may have gaps between its marks, so its centre is a mean and needn't be a level. Weight in a distant band can pull a mark far out, and the centre too.", "The shares of the highest filled and the lowest empty state are means over any states that are degenerate with them. Those within 0.3 eV can differ, since a flatter band nearby can outweigh that state.", "The rest of the states lies in shells that aren't named, such as most elements' outer s, or in no orbital, as between the atoms. Most metals' empty p shells aren't projected on, so their neighbours' counts and shares take in part of that weight.", "The remaining notes are on the crystal's structure and ground state.", "r²SCAN can choose the wrong magnetic order, or give one to a crystal that really has none."], "caution": "The crystal's structure or ground state is in some doubt; see the notes after the results.", "values": {"filled_shells": {"Ag 4d": {"electrons_per_atom": 9.9, "centre_eV": -1.82, "lower_mark_eV": -3.6, "upper_mark_eV": -1.0}, "Cu 3d": {"electrons_per_atom": 9.5, "centre_eV": -1.33, "lower_mark_eV": -2.9, "upper_mark_eV": -0.6}, "Ru 4d": {"electrons_per_atom": 5.8, "centre_eV": -3.45, "lower_mark_eV": -7.6, "upper_mark_eV": -0.5}, "F 2p": {"electrons_per_atom": 5.6, "centre_eV": -5.8, "lower_mark_eV": -7.4, "upper_mark_eV": -3.7}}, "shares_within_0.3_eV_of_the_valence_band_top_percent": {"Cu 3d": 51, "Ru 4d": 29, "F 2p": 14, "Ag 4d": 4, "the rest": 3}, "shares_within_0.3_eV_of_the_conduction_band_bottom_percent": {"Ru 4d": 43, "Cu 3d": 34, "F 2p": 18, "Ag 4d": 3, "the rest": 3}, "shares_of_the_highest_filled_state_percent": {"Cu 3d": 78, "F 2p": 10, "Ru 4d": 7, "the rest": 4}, "shares_of_the_lowest_empty_state_percent": {"Ru 4d": 63, "F 2p": 21, "Cu 3d": 9, "Ag 4d": 5, "the rest": 2}}, "structure": {"cell": {"a": 4.929, "c": 10.079}, "sites": [["Ag", "2a", 0, 0, 0], ["Cu", "2a", 0, 0, 0.3296], ["Ru", "2a", 0, 0, 0.6713], ["F", "4c", 0.1754, 0.1754, 0.518], ["F", "4c", 0.2098, 0.2098, 0.8115], ["F", "4c", 0.2239, 0.2239, 0.1788]], "relaxed_in": "r²SCAN", "starting_structure": "a calculated one from the Alexandria database"}, "ground_state": {"method": "r²SCAN", "program": "our DFT code", "energy_above_hull_meV_per_atom": 77, "magnetic_order": "antiferromagnetic", "kind_of_order_is_decided_in_this_method": false}, "notes_on_the_results": {"notes": ["The remaining notes are on the crystal's structure and ground state.", "The magnetic order is undecided, since the lowest states are too close to rank with confidence.", "Against the structure on which the magnetic orders were first compared, the lowest one's relaxation shifts atoms by up to 0.06 Å.", "Without a U, the gap in r²SCAN of a compound with moments on an open d shell can be several times too narrow.", "The ground state leaves out spin–orbit coupling, which is strong on Ru, and can change or remove the moments, and with them the order and any gap."]}, "run_times": {"this_property": ["Our DFT code, r²SCAN single point with density of states (36 atoms, 6×6×6 k-mesh, 9×9×9 k-mesh for the density of states, spin-polarised): 3.6 min on 16 vCPUs (AMD EPYC)."]}}